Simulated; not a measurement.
{"material": "Zn0.67Mg0.33O with Sc on 4.17% of the cation sites and compensating vacancies on 2.08% of the cation sites, stress-free", "series": ["Zn0.67Mg0.33O with 2 X on cation sites and 1 cation vacancy, in a cell of 48 formula units, stress-free: the element X changes", "Zn0.67Mg0.33O with 2n Sc on cation sites and n cation vacancies, in a cell of 48 formula units, stress-free: the number n changes"], "method": "Plane-wave PAW DFT in our DFT code, with static nuclei, in a neutral periodic cell of 48 formula units, Zn29Mg16Sc2O48. Structures were searched with the learned potential PET-MAD, which also proposed the steps, and relaxed on r²SCAN+rVV10's forces at the k-point (¼, ¼, ¼). Values in r²SCAN, PBEsol and LDA are each relaxed again in that functional, on its own lattice, and HSE06's are single points on the r²SCAN+rVV10 structures. Energies, gaps and charges are taken on four k-points that include Γ, after a search for lower electronic states, which also tries spin in the main method, and in the others if the gap is narrow. A gap is between the last filled and the first empty level there, a defect's included. The smooth cutoff is centred at 570 eV, or 510 eV in HSE06. The cell's size and c/a are free, and it keeps its hexagonal shape. The cations are in one fixed quasi-random arrangement. Coordinations are Hoppe's effective ones, with their weighted bond lengths. The dopants' and vacancies' sites aren't searched again in the reversed state, so it can differ in energy. Uniform reversal is a climbing elastic band on which the columns of atoms along c are held in step. The atoms are otherwise free. A barrier is its top over the starting state. That top wasn't tested for a second unstable direction, so a lower way may lie beside it. The polarisation is half the charge that a reversal moves along c, by Berry phases. Those phases, and the images' and the reversed state's energies, are at (¼, ¼, ¼). The steepest slope is the field along c at which the band's own path would run downhill throughout. Nothing is relaxed in a field, so it only estimates the intrinsic coercive field. Real films switch by nuclei and moving walls, at lower fields. The free path holds no atoms, and its barrier depends on the cell's size. It was searched with PET-MAD, on which its way between the saddles rests. The other methods have only the saddle that is highest in the main one.", "known_errors": ["The checks against measurements give mean differences, for r²SCAN+rVV10 unless another method is named. Our marks were set beforehand. A value's is in brackets, and changes between compositions or stresses have to be within 50% of their size, with 80% going the right way.", "The polarisation, against the remanent one of AlScN, AlBN, AlYN, AlGdN, GaScN and ZnMgO films: 7% off on 15 values (mark 10%); the changes are 37% off; 6 of 6 go the right way. This met our marks.", "The steepest slope of a uniform reversal's energy against its polarisation, in stress-free cells, against alloy films' coercive fields: 4.0 times as large on 9 values (mark 50%). This missed our marks. In clamped AlScN it's 6 times. Films switch by nuclei and moving walls.", "That slope's relative changes, against those of coercive fields: the changes are 39% off; 12 of 14 go the right way. This met our marks.", "Barriers have no measured values. Other dopants weren't checked, nor the effects of vacancies.", "VASP's r²SCAN+rVV10 differs by 1% on 6 barriers (of 228 meV per formula unit on average).", "In undoped crystals, on 24 barriers (of 409 meV per formula unit on average), the differences from the RPA are 3% for r²SCAN+rVV10, 4% for r²SCAN, 8% for PBEsol, 4% for LDA and 2% for HSE06.", "The free path is searched twice, the second time harder, and the lower sound one is kept. ", "Our DFT code warns that the Berry phases' mesh is coarse, but 2×2×4 k-points changed 7 polarisations by 0.2% at most.", "Another quasi-random arrangement of the dopants changed 12 uniform barriers by 4% on average, and 19 meV per formula unit at most."], "starting_state": {"r²SCAN+rVV10": {"a_A": 3.27, "c_A": 5.072, "c_over_a": 1.551, "mean_u": 0.3949, "least_and_most_buckling_of_a_column_A": [0.13, 0.57], "volume_per_cation_site_A3": 23.49, "by_element": {"Zn": {"coordination": 4.0, "bond_A": 1.97, "bader_charge_e": 1.28}, "Mg": {"coordination": 4.0, "bond_A": 1.966, "bader_charge_e": 1.74}, "Sc": {"coordination": 4.1, "bond_A": 2.013, "bader_charge_e": 2.04}, "O": {"coordination": 3.9, "bond_A": 1.97, "bader_charge_e": -1.44}}}, "gap_eV": {"r²SCAN+rVV10": 1.91, "HSE06": 3.1}}, "uniform_reversal": {"by the layered hexagonal structure": {"motion": "Each buckled layer flattens, and buckles the other way.", "barrier_meV_per_formula_unit": {"r²SCAN+rVV10": 24.8, "r²SCAN": 31.9, "PBEsol": 32.4, "LDA": 28.8, "HSE06": 39.4}, "polarisation_uC_per_cm2": {"r²SCAN+rVV10": 74.5, "r²SCAN": 75.3, "PBEsol": 75.8, "LDA": 76.8}, "steepest_slope_as_a_field_there_and_back_MV_per_cm": {"r²SCAN+rVV10": [7.3, 5.7], "r²SCAN": [8.4, 7.0], "PBEsol": [8.2, 6.6], "LDA": [8.0, 6.1]}, "reversed_state's_energy_meV_per_formula_unit": {"r²SCAN+rVV10": 0.1, "r²SCAN": -0.2, "PBEsol": 0.0, "LDA": 0.4}, "r²SCAN+rVV10": {"anions'_mean_travel_against_the_cations_A": 1.082, "effective_charge_of_an_anion_over_that_travel_e": -2.02, "images": {"charge_switched_uC_per_cm2": [0.0, 6.1, 13.9, 24.5, 38.5, 55.3, 74.4, 93.8, 109.8, 124.1, 135.0, 143.1, 149.1], "energy_meV_per_formula_unit": [0.0, 3.1, 11.3, 20.5, 24.9, 20.1, 11.1, 17.1, 20.7, 16.9, 9.3, 2.7, 0.1], "largest_force_left_eV_per_A": 0.03}}, "top": {"r²SCAN+rVV10": {"a_A": 3.39, "c_A": 4.572, "c_over_a": 1.349, "mean_u": 0.4532, "least_and_most_buckling_of_a_column_A": [0.05, 0.24], "volume_per_cation_site_A3": 22.75, "by_element": {"Zn": {"coordination": 4.0, "bond_A": 1.992, "bader_charge_e": 1.29}, "Mg": {"coordination": 4.3, "bond_A": 1.997, "bader_charge_e": 1.74}, "Sc": {"coordination": 4.5, "bond_A": 2.033, "bader_charge_e": 2.05}, "O": {"coordination": 4.1, "bond_A": 1.995, "bader_charge_e": -1.45}}}, "gap_eV": {"r²SCAN+rVV10": 2.14, "HSE06": 3.39}}}}, "lowest_free_path_found": {"search": "PET-MAD relaxed 10 paths, towards 1 reversed state. The one that was kept, by its r²SCAN+rVV10 top, began as the route by the layered hexagonal structure, taken as a moving front. It has 2 high summits in PET-MAD, of which r²SCAN+rVV10 refined 1.", "barrier_meV_per_formula_unit": {"r²SCAN+rVV10": 21.9, "r²SCAN": 28.3, "PBEsol": 28.5, "LDA": 25.5, "HSE06": 35.8}, "r²SCAN+rVV10": {"barrier_eV_per_cell": 1.05, "barrier_over_the_lowest_uniform_one": 0.88, "columns_at_the_top": {"under a fifth of the way": 1, "on their way": 23, "over four fifths of the way": 0}}, "top": {"r²SCAN+rVV10": {"a_A": 3.386, "c_A": 4.587, "c_over_a": 1.355, "mean_u": 0.4555, "least_and_most_buckling_of_a_column_A": [-0.18, 0.26], "volume_per_cation_site_A3": 22.77, "by_element": {"Zn": {"coordination": 4.0, "bond_A": 1.987, "bader_charge_e": 1.29}, "Mg": {"coordination": 4.3, "bond_A": 2.001, "bader_charge_e": 1.74}, "Sc": {"coordination": 4.6, "bond_A": 2.04, "bader_charge_e": 2.05}, "O": {"coordination": 4.1, "bond_A": 1.995, "bader_charge_e": -1.45}}}, "gap_eV": {"r²SCAN+rVV10": 2.13, "HSE06": 3.39}}}, "changes": {"from": "ZnO with Mg on 33.3% of the cation sites, stress-free", "the barrier to uniform reversal by the layered hexagonal structure, in meV per formula unit": {"r²SCAN+rVV10": -26.4, "r²SCAN": -27.9, "PBEsol": -26.9, "LDA": -27.6, "HSE06": -30.6, "methods_agree_on_the_sign": "yes"}, "the barrier on the lowest free path found, in meV per formula unit": {"r²SCAN+rVV10": -29.2, "r²SCAN": -31.5, "PBEsol": -30.8, "LDA": -30.8, "HSE06": -34.2, "methods_agree_on_the_sign": "yes", "note": "The two paths differ in kind, as only one has its rows in step at its top."}, "the polarisation that reverses by the layered hexagonal structure, in μC/cm²": {"r²SCAN+rVV10": -8.0, "r²SCAN": -6.9, "PBEsol": -6.8, "LDA": -8.1, "methods_agree_on_the_sign": "yes"}}, "r²SCAN+rVV10_structure_at_the_top_by_the_layered_hexagonal_structure": {"cell_A": [[10.169, 0.0, 0.0], [0.0, 11.743, 0.0], [0.0, 0.0, 9.144]], "fractional_positions": {"Zn": "0.9993 0.9988 0.9892; 0.1719 0.2508 0.9809; 0.0030 0.1644 0.2307; 0.0012 0.9963 0.4817; 0.1627 0.2500 0.4891; 0.0019 0.1637 0.7406; 0.1697 0.4189 0.7184; 0.1673 0.9163 0.2358; 0.0024 0.6656 0.7389; 0.1683 0.9204 0.7389; 0.3333 0.1719 0.2453; 0.5000 0.4154 0.2421; 0.5025 0.2507 0.4930; 0.3338 0.4974 0.9933; 0.4971 0.7521 0.9877; 0.5033 0.9177 0.2357; 0.5009 0.7499 0.4838; 0.4966 0.9153 0.7374; 0.8330 0.2506 0.9918; 0.6635 0.1657 0.2301; 0.6644 0.9990 0.4940; 0.8326 0.2391 0.4755; 0.6675 0.1681 0.7407; 0.6674 0.4941 0.9912; 0.8291 0.9160 0.2390; 0.6632 0.5054 0.4762; 0.8293 0.7489 0.4984; 0.6619 0.6664 0.7478; 0.8354 0.9190 0.7347", "Mg": "0.1610 0.4143 0.2514; 0.0021 0.4956 0.9728; 0.1676 0.7519 0.9773; 0.1662 0.7529 0.4962; 0.3331 0.0035 0.9921; 0.4981 0.2526 0.9775; 0.3345 0.9990 0.4804; 0.3329 0.1665 0.7277; 0.4986 0.4207 0.7291; 0.3353 0.6684 0.2360; 0.3311 0.5010 0.4797; 0.3355 0.6645 0.7375; 0.6674 0.0004 0.9778; 0.8373 0.4151 0.2528; 0.8335 0.7521 0.9740; 0.6644 0.6679 0.2231", "Sc": "0.9975 0.6644 0.2353; 0.8397 0.4178 0.7004", "O": "0.9980 0.9960 0.2146; 0.1677 0.2490 0.2073; 0.0012 0.1618 0.4563; 0.1751 0.4096 0.4639; 0.0016 0.9988 0.7077; 0.1640 0.2488 0.7146; 0.9996 0.1661 0.9658; 0.1723 0.4159 0.9564; 0.9976 0.4961 0.1952; 0.1687 0.7492 0.2037; 0.9977 0.6864 0.4500; 0.1690 0.9160 0.4598; 0.0028 0.5027 0.7391; 0.1678 0.7507 0.7200; 0.0009 0.6675 0.9722; 0.1684 0.9190 0.9649; 0.3343 0.0035 0.2174; 0.4980 0.2518 0.2015; 0.3360 0.1666 0.4734; 0.5003 0.4162 0.4697; 0.3337 0.9990 0.7051; 0.5023 0.2521 0.7199; 0.3352 0.1652 0.9494; 0.4999 0.4198 0.9517; 0.3324 0.5005 0.2234; 0.4983 0.7521 0.2115; 0.3313 0.6704 0.4610; 0.5015 0.9163 0.4614; 0.3352 0.5032 0.7001; 0.5009 0.7493 0.7111; 0.3334 0.6651 0.9620; 0.4974 0.9176 0.9622; 0.6672 0.9999 0.2001; 0.8335 0.2497 0.2166; 0.6620 0.1623 0.4572; 0.8205 0.4077 0.4750; 0.6651 0.0003 0.7222; 0.8357 0.2444 0.7055; 0.6669 0.1683 0.9641; 0.8306 0.4134 0.9484; 0.6693 0.4976 0.2160; 0.8308 0.7516 0.1966; 0.6675 0.6698 0.4475; 0.8291 0.9159 0.4665; 0.6674 0.5046 0.7066; 0.8319 0.7477 0.7260; 0.6649 0.6646 0.9738; 0.8344 0.9181 0.9572"}}, "run_times": ["one route's r²SCAN+rVV10 relaxations and elastic bands in our DFT code, with starts and steps from PET-MAD (95 atoms): 524 s on 8 vCPUs (AMD EPYC 9755).", "a search for paths with PET-MAD, and its r²SCAN+rVV10 saddles in our DFT code, 2 runs (95 atoms): 2,108 to 3,519 s each on 16 vCPUs (AMD EPYC 9755, Intel Xeon 6975P-C).", "r²SCAN+rVV10 single points in our DFT code, with a search for lower electronic states and Bader charges (95 atoms): 1,032 s on 8 vCPUs (AMD EPYC 9755).", "the phases, bands and saddle relaxed again in r²SCAN, in our DFT code, with steps from PET-MAD (95 atoms): 777 s on 8 vCPUs (AMD EPYC 9755).", "r²SCAN single points in our DFT code, with a search for lower electronic states (95 atoms): 390 s on 8 vCPUs (AMD EPYC 9755).", "the phases, bands and saddle relaxed again in PBEsol, in our DFT code, with steps from PET-MAD (95 atoms): 571 s on 8 vCPUs (AMD EPYC 9755).", "PBEsol single points in our DFT code, with a search for lower electronic states (95 atoms): 126 s on 8 vCPUs (AMD EPYC 9755).", "the phases, bands and saddle relaxed again in LDA, in our DFT code, with steps from PET-MAD (95 atoms): 353 s on 8 vCPUs (AMD EPYC 9755).", "LDA single points in our DFT code, with a search for lower electronic states (95 atoms): 139 s on 8 vCPUs (AMD EPYC 9755).", "HSE06 single points in our DFT code, with a search for lower electronic states (95 atoms): 41 s on one H100.", "r²SCAN+rVV10 single points in our DFT code, with a search for lower electronic states and Berry phases (95 atoms): 595 s on 8 vCPUs (AMD EPYC 9755).", "r²SCAN single points in our DFT code, with a search for lower electronic states and Berry phases (95 atoms): 550 s on 8 vCPUs (AMD EPYC 9755).", "PBEsol single points in our DFT code, with a search for lower electronic states and Berry phases (95 atoms): 195 s on 8 vCPUs (AMD EPYC 9755).", "LDA single points in our DFT code, with a search for lower electronic states and Berry phases (95 atoms): 144 s on 8 vCPUs (AMD EPYC 9755)."]}